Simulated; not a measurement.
{"formula": "Pd3Se4", "space_group": "Fd-3m", "property": "orbital make-up of the electronic states", "method": {"name": "r²SCAN, with Löwdin's projections of the states", "program": "our DFT code", "known_error": "In our tests on 61 crystals, our DFT code and VASP agreed within 0.05 eV on a centre and 1 point on a share nine times in ten, but another choice of orbitals often changes a share by 10 to 60% of itself, and typically moves a centre by 0.1 eV, or by 0.3 for an early metal's d and 0.7 for a metal's p."}, "notes": ["Our DFT code projects the states on free atoms' orbitals, made orthogonal by Löwdin's method, and our own script averages over energy, so counts and shares are approximate.", "A shell's centre is the mean energy of the middle 80% of its filled states, over all its element's atoms, and its marks are the means around their 10% and 90% points. Its count includes its share of the bonds, so a formally empty shell has one too.", "Energies are from the Fermi level, and states are counted down to −12 eV, or −17 for Se 4p. A shell may have gaps between its marks, so its centre is a mean and needn't be a level. Weight in a distant band can pull a mark far out, and the centre too.", "Densities of states are of both spins, and are converged to about 5%, except beside narrow peaks and in dips. Those at the Fermi level are averaged over about 0.1 eV, so beside a steep edge they take in its tail.", "The rest of the states lies in shells that aren't named, such as most elements' outer s, or in no orbital, as between the atoms. Most metals' empty p shells aren't projected on, so their neighbours' counts and shares take in part of that weight.", "These states are calculated without spin–orbit coupling, which would split Se 4p."], "structure": {"origin_choice": 2, "cell": {"a": 10.547}, "sites": [["Pd", "8a", 0.125, 0.125, 0.125], ["Pd", "16d", 0.5, 0.5, 0.5], ["Se", "32e", 0.2602, 0.2602, 0.2602]], "relaxed_in": "r²SCAN", "starting_structure": "a calculated one from the Alexandria database"}, "values": {"filled_shells": {"Pd 4d": {"electrons_per_atom": 8.9, "centre_eV": -3.66, "lower_mark_eV": -5.6, "upper_mark_eV": -1.7}, "Se 4p": {"electrons_per_atom": 4.3, "centre_eV": -3.91, "lower_mark_eV": -6.1, "upper_mark_eV": -1.0}}, "states_at_the_fermi_level_per_eV_per_atom": 0.46, "mean_states_per_eV_per_atom_in_ranges_from_the_fermi_level": {"−1.5 to 0 eV": 0.49, "−0.3 to 0 eV": 0.35, "0 to 0.3 eV": 0.58, "0 to 1.5 eV": 0.7}, "shares_at_the_fermi_level_percent": {"Se 4p": 56, "Pd 4d": 35, "the rest": 8}, "states_at_the_fermi_level_per_eV_per_atom_of_its_element": {"Pd 4d": 0.38, "Se 4p": 0.45}}, "ground_state": {"method": "r²SCAN", "program": "our DFT code", "energy_above_hull_meV_per_atom": 36, "magnetic_order": "none"}, "notes_on_the_results": {"notes": ["Within 1.5 eV of the Fermi level the density of states, per eV and atom and averaged over about 0.1 eV, is highest (0.95) at −1.45 eV. Within 1.5 eV of the Fermi level it is lowest (0.33) at −0.25 eV.", "The remaining notes are on the crystal's structure and ground state.", "An estimate puts this formula's other structure higher. It rests on a stored DFT result in our DFT code's r²SCAN+rVV10, shifted by a fit to the scale of our DFT code's r²SCAN. Only the shift depends on a structure that a learned potential relaxed."]}, "run_times": {"this_property": ["Our DFT code, r²SCAN single point with density of states (14 atoms, 6×6×6 k-mesh, 11×11×11 k-mesh for the density of states): 16 s on 16 vCPUs (AMD EPYC)."]}}